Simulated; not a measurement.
{"formula": "TbO(OH)", "space_group": "P2_1/m", "property": "dielectric response", "method": {"name": "r²SCAN perturbation theory, at 0 K", "program": "our DFT code", "known_error": "In our tests against measurements, in r²SCAN, electronic permittivities of main-group and closed-shell compounds were typically 4% too high (65 crystals); in oxides with 4f in the core, three electronic ones were within 7%, but no tested crystal was molecular or hydrogen-bonded."}, "notes": ["Harmonic stretches of bonds to H lie several per cent above the real ones.", "The indices and the reflectance, at normal incidence, hold well below the gap and above the vibrations, and the polarisability is by Clausius and Mossotti's relation. A single permittivity is a mean over directions, and the single index and the reflectance follow from the mean electronic permittivity. The principal indices are listed lowest first, and the birefringence is their spread.", "Tensors have x along a and y in the plane of a and b, and a Born tensor is that of the atom at its site's listed position, with a row for each direction of the field. An element's sites are numbered in the structure's order.", "The listed frequencies are harmonic, at Γ and transverse, with each degenerate set given once. Stability away from Γ wasn't calculated.", "The remaining notes are on the crystal's structure and ground state.", "Tb is calculated as trivalent, with its 4f electrons held in the core, so their moment and levels are left out. Its PAW file is pslibrary's, regenerated with an added f projector that was set by agreement with VASP.", "Tb's filled 4f level can really lie above the anions' bands, and narrow the gap greatly.", "The gap in r²SCAN is usually too narrow, unless a real 4f level lies inside it."], "caution": "Some of these results are doubtful; see the notes after them.", "values": {"static_permittivity": null, "electronic_permittivity": 3.53, "ionic_permittivity": null, "refractive_index": 1.88, "principal_refractive_indices": [1.835, 1.898, 1.906], "birefringence": 0.071, "reflectance_below_the_gap": 0.093, "electronic_polarisability_Å3_per_formula_unit": 4.9, "static_permittivity_tensor": null, "electronic_permittivity_tensor": [[3.6, 0, -0.02], [0, 3.63, 0], [-0.02, 0, 3.37]], "born_charges_e": [{"site": "Tb", "mean": 3.65, "tensor": [[3.77, 0, 0.05], [0, 3.76, 0], [0.03, 0, 3.42]]}, {"site": "O1", "mean": -2.39, "tensor": [[-2.85, 0, 0.04], [0, -2.5, 0], [0.03, 0, -1.82]]}, {"site": "O2", "mean": -1.66, "tensor": [[-1.21, 0, 0.01], [0, -1.75, 0], [0.02, 0, -2.01]]}, {"site": "H", "mean": 0.4, "tensor": [[0.29, 0, -0.09], [0, 0.49, 0], [-0.08, 0, 0.41]]}], "infrared_active_frequencies_cm-1": [86, 228, 266, 310, 343, 344, 461, 651, 3807], "permittivity_that_each_adds": null, "other_optical_frequencies_cm-1": [127, 142, 203, 259, 268, 389, 421, 450, 501, 631, 795, 3794], "highest_polar_longitudinal_frequency_cm-1": 3812}, "structure": {"cell": {"a": 4.314, "b": 3.661, "c": 6.001, "beta": 108.97}, "sites": [["Tb", "2e", 0.1668, 0.25, 0.3104], ["O", "2e", 0.7345, 0.25, 0.4508], ["O", "2e", 0.7489, 0.25, 0.9382], ["H", "2e", 0.5196, 0.25, 0.9221]], "relaxed_in": "r²SCAN", "starting_structure": "a calculated one from the Materials Project"}, "ground_state": {"method": "r²SCAN", "program": "our DFT code", "energy_above_hull_meV_per_atom": 0, "magnetic_order_without_4f_moments": "none"}, "notes_on_the_results": {"notes": ["The static permittivity is too unsure to count as a result. It rests on a polar vibration so soft, at 86 cm⁻¹, that a small error in the forces would change it by more than a fifth. As calculated, the static permittivity would be 89.2 along b, and from 9.47 to 10.2 in the plane of a and c, with a mean of 36.3. The polar vibrations' mean frequency, weighted by what each adds and taken over inverse squares, is only roughly 94 cm⁻¹.", "The lowest optical vibration's kinetic energy is 72% H and 26% O, and the highest one's 94% H.", "The structure's symmetry forbids piezoelectricity."]}, "run_times": {"this_property": ["Our DFT code, r²SCAN DFPT Γ-point phonons, permittivity and Born charges with their ground state (8 atoms, 96 k-points, 128-point k-mesh for the field's response in a reduced basis, 384-point k-mesh for the sum of the electric susceptibility): 78 s on 16 vCPUs (AMD EPYC)."]}}